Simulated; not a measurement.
{"formula": "Li6OF4", "space_group": "Cmcm", "property": "effective masses", "method": {"name": "r²SCAN without spin–orbit coupling or phonons, as the bare bands' conductivity masses, averaged over each edge's carriers at 300 K", "program": "The DFT code and BoltzTraP2 26.3.1", "known_error": "In our tests against HSE06 with spin–orbit coupling, r²SCAN's mean masses were 8% off for the electrons of 12 semiconductors and 13% off for the holes of nine, which were mostly too light."}, "notes": ["A carrier's mass is the harmonic mean over directions.", "The distance to the next band is the least at one k-point, among the states within 0.1 eV of the edge.", "Values are capped at 50 mₑ. A heavier mass is only rough, and the interpolation's noise can make it far too light.", "Coordinates of k are in the reciprocal axes of the conventional cell.", "The remaining notes are on the crystal's structure and ground state.", "The gap in r²SCAN is typically 20 to 30% too narrow, by our tests."], "structure": {"cell": {"a": 2.808, "b": 9.358, "c": 13.673}, "sites": [["Li", "4a", 0, 0, 0], ["Li", "4c", 0, 0.2082, 0.25], ["Li", "8f", 0, 0.2727, 0.5908], ["Li", "8f", 0, 0.4373, 0.1704], ["O", "4c", 0, 0.8383, 0.25], ["F", "8f", 0, 0.0952, 0.1328], ["F", "8f", 0, 0.363, 0.0431]], "relaxed_in": "r²SCAN", "starting_structure": "a calculated one from the Alexandria database"}, "values": {"electron_mass_mₑ": 1.1, "electron_masses_by_direction_mₑ": {"along b": 0.76, "along a": 1.0, "along c": 1.8}, "electron_density_of_states_mass_mₑ": 1.1, "effective_density_of_conduction_states_at_300_K_per_cm3": 2.8e+19, "conduction_bottom_at": "Γ", "distance_to_the_next_conduction_band_eV": 0.01, "hole_mass_mₑ": 1.7, "hole_masses_by_direction_mₑ": {"along a": 0.58, "along b": "over 50", "along c": "over 50"}, "hole_density_of_states_mass_mₑ": 11, "effective_density_of_valence_states_at_300_K_per_cm3": 8.6e+20, "valence_top_at": "zone-boundary point k = (0, 1, 0)", "distance_to_the_next_valence_band_eV": 0.0}, "ground_state": {"method": "r²SCAN", "program": "dft", "energy_above_hull_meV_per_atom": 61, "magnetic_order": "none"}, "notes_on_the_results": {"notes": ["Holes, whose edge lies at the zone-boundary point k = (0, 1, 0): 0.58 mₑ along a, 590 along b and 24000 along c, with a harmonic mean of 1.73. Their density-of-states mass, with all bands and valleys, is 10.6 mₑ. Two bands meet at the edge, to within 5 meV."]}, "run_times": {"this_property": ["r²SCAN single point with band energies, 5 runs (22 atoms, 54 k-points): from 4 s (bands at 247 k-points) to 30 s (bands at 139 k-points) on 16 vCPUs, summing to 68 s.", "BoltzTraP2, band interpolation and Boltzmann transport (22 atoms, 4 bands, 418 irreducible k-points): 3 s on 4 vCPUs (AMD EPYC).", "Together these used 18 vCPU-minutes."]}}